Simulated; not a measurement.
{"formula": "La", "space_group": "P6_3/mmc", "property": "relaxed structure and ground state", "method": {"name": "SCAN", "program": "VASP 6.6.1", "in_general": "The crystal is relaxed with density functional theory in VASP, a plane-wave PAW code, using SCAN, a meta-GGA functional, with spin. DFT starts from a learned potential's guess (PET-MAD or PET-OMat) where that lies near the starting structure, and from the starting structure too where the guess goes far. A few collinear magnetic orders are tried wherever a moment survives, and the relaxation keeps the starting symmetry unless such an order lowers it. All this is at 0 K, for perfectly ordered crystals, without zero-point energy, spin–orbit coupling, a Hubbard U or long-range dispersion forces. VASP gives the energies, forces and stresses, and our own optimiser moves the atoms and the cell, with the stress corrected for the finite cutoff."}, "notes": ["Formation energy: 0.000 eV per atom, from double hcp La (space group P6_3/mmc)."], "structure": {"cell": {"a": 3.779, "c": 12.014}, "sites": [["La", "2a", 0, 0, 0], ["La", "2c", "1/3", "2/3", 0.25]], "relaxed_in": "SCAN", "starting_structure": "a measured one from the Crystallography Open Database", "before_relaxation": {"space_group": "P6_3/mmc", "cell": {"a": 3.77, "c": 12.159}, "sites": [["La", "2a", 0, 0, 0], ["La", "2c", "1/3", "2/3", 0.25]]}}, "values": {"volume_Å3_per_atom": 37.14, "density_g_per_cm3": 6.21, "formation_energy_eV_per_atom": 0.0, "band_gap_eV": 0.0, "magnetic_order": "none"}, "measured": ["Measured at an unlisted temperature: a = 3.770 Å and c = 12.159 Å (Wyckoff, Crystal Structures, volume 1, 1963; COD 9008525). The relaxed volume is 0.7% smaller."], "notes_on_the_results": {"notes": ["Relaxed La: space group P6_3/mmc, 4 atoms in the primitive cell, 37.14 Å³ per atom, 6.21 g/cm³", "Neighbours: La1 has 12 La (6 at 3.71 and 6 at 3.78 Å) [cuboctahedron]. La2 has 12 La (6 at 3.71 and 6 at 3.78 Å) [anticuboctahedron].", "Magnetism: no moments. No lower state came from starting with parallel spins. The first, coarse run had moments, which died in the relaxation.", "Band gap (SCAN): none, so it is a metal. The density of states at the Fermi level, averaged over about 0.1 eV, is 1.52 per eV per atom."]}, "run_times": {"this_calculation": ["VASP, SCAN single point, 3 runs (4 atoms, light settings): from 70 s (243 k-points) to 3.7 min (243 k-points, spin-polarised) on 4 vCPUs (Intel Xeon), summing to 8.2 min.", "The learned potential PET-OMat, finite-difference Hessian to precondition DFT's relaxation, 2 runs (4 atoms): 9 to 11 s each on 4 vCPUs (AMD EPYC).", "VASP, SCAN relaxation, 2 runs (4 atoms): 2.7 min (980 k-points, 4 steps) and 8.2 min (192 k-points, spin-polarised, 5 steps) on 16 vCPUs.", "VASP, SCAN single point with band energies (4 atoms, 484 k-points, bands at 90 k-points): 6.1 min on 4 vCPUs (Intel Xeon).", "Together these used 3.9 vCPU-hours."]}}